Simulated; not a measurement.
{"formula": "Na2Ca3Br6Cl2", "space_group": "R-3m", "property": "Bader charges", "method": {"name": "r²SCAN+rVV10, with Bader's analysis of the density", "program": "our DFT code", "known_error": "In our tests on over 100 crystals, our DFT code's and VASP's mean charges of an element differed by 0.01 e in the median, and by about 0.3 e at most, in perchlorates, where our DFT code's match a calculation with all the electrons."}, "notes": ["A Bader charge is not an oxidation state: in a salt it's usually smaller, and in an alloy it also counts how the atoms share the space.", "Our own script averages the atoms' charges, and gives any maximum of the density on a bond between two like atoms of a non-metal or metalloid to those atoms.", "The remaining notes are on the crystal's structure and ground state.", "The gap of a halide in r²SCAN+rVV10 is typically 25 to 35% too narrow, by our tests."], "structure": {"cell": {"a": 8.171, "c": 21.35}, "sites": [["Na", "6c", 0, 0, 0.3386], ["Ca", "9d", 0.5, 0, 0.5], ["Br", "18h", 0.1629, 0.8371, 0.2454], ["Cl", "6c", 0, 0, 0.1014]], "relaxed_in": "r²SCAN+rVV10", "starting_structure": "a calculated one, made by putting other elements into a structure from the Materials Project or the Crystallography Open Database and relaxing it with the learned potential PET-OMat"}, "values": {"mean_charges_e": {"Na": 0.89, "Ca": 1.57, "Br": -0.81, "Cl": -0.81}, "mean_basin_volumes_Å3": {"Na": 10.4, "Ca": 13.4, "Br": 42.3, "Cl": 35.2}}, "ground_state": {"method": "r²SCAN+rVV10", "program": "our DFT code", "energy_above_hull_meV_per_atom": 26, "magnetic_order": "none"}, "notes_on_the_results": {"notes": ["The basins leave out 6% of the cell, where the density is under 0.001 electrons per bohr³."]}, "run_times": {"this_property": ["Our DFT code, r²SCAN+rVV10 single point with Bader charges (13 atoms, 100 k-points): 30 s on 4 vCPUs (Intel Xeon)."]}}